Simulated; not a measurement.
{"formula": "NiIn2GeO6", "space_group": "R3", "property": "lattice thermal conductivity", "of": {"temperature_K": 600}, "method": {"name": "the phonons' Boltzmann equation with three-phonon, four-phonon and isotope scattering but none by spins, and wave-like tunnelling between branches, on forces from r²SCAN+U", "program": "The DFT code, phono3py 4.13 and FourPhonon 1.3, with our own scripts for the force constants", "known_error": "In our test of r²SCAN near 300 K on 44 crystals that are bonded in three dimensions, it lay typically 13% above single crystals' measured values and 50% above polycrystals', and one in ten was off by a factor of 2. None of those was a metal or a magnet, or held hydrogen."}, "notes": ["The crystal is taken as perfectly ordered, and any mixing of its elements on one kind of site, as in a solid solution, would usually lower the conductivity, and greatly if their masses differ widely.", "The conductivity is a mean over directions, for the perfect lattice as it is at 0 K, whether or not that survives to this temperature.", "The force constants were fitted to the forces in 70 randomly displaced supercells, with Born charges found by perturbation theory with PBEsol+U, on the crystal as relaxed in that, with a U of 6.2 eV on Ni.", "The forces are those of the antiferromagnetic state that was calculated, at 0 K. Heat that the spins carry is left out, and so is their scattering of phonons. That scattering would lower the lattice's part, above all where the spins are disordered. In our test at 300 K, MnF₂, MnO and MnTe, and NiO and Fe₂O₃ with a U, came out at 0.7 to 1.4 times their measured conductivities, but Cr₂O₃ at 3.4 times.", "The strongest bonds set the cubic forces' share, which says little of a loosely held atom.", "The carriers' medians are weighted by the heat that each mode carries, and that of the free path needn't be the product of the other two. These medians follow whichever modes still carry the heat, so more scattering can raise them.", "Branches are counted from the lowest at each wavevector.", "The phonons' mesh has 1,089 wavevectors, and a listed mode's share of the heat is that of all its equivalent wavevectors together. The modes nearest Γ also stand for the longer waves that the mesh misses, so their shares, and those of the lowest frequencies, depend on the mesh.", "Tunnelling between branches is in the conductivity, and is left out of the shares of the heat and of the medians.", "An element's sites are numbered in the order in which the structure lists them.", "The heat capacity and the diffusivity too are the vibrations' alone.", "Wavevectors q are in the reciprocal axes of the conventional cell.", "The remaining notes are on the crystal's structure and ground state.", "In our tests on oxides of divalent Mn or Ni, the gap in r²SCAN with a U was mostly too narrow, by up to 1.8 eV.", "r²SCAN+U can choose the wrong magnetic order, or give one to a crystal that really has none."], "structure": {"cell": {"a": 5.249, "c": 13.786}, "sites": [["Ni", "3a", 0, 0, 0], ["In", "3a", 0, 0, 0.2161], ["In", "3a", 0, 0, 0.7192], ["Ge", "3a", 0, 0, 0.506], ["O", "9b", 0.0277, 0.7292, 0.5972], ["O", "9b", 0.0493, 0.3364, 0.1039]], "relaxed_in": "r²SCAN+U (U = 2.4 eV on Ni)", "starting_structure": "a calculated one from the Alexandria database"}, "values": {"conductivity_W_per_m_K": 5.0, "conductivity_by_axis_W_per_m_K": {"a": 5.1, "b": 5.1, "c": 4.8}, "isotopically_pure_conductivity_W_per_m_K": 5.0, "conductivity_in_100_nm_grains_W_per_m_K": 3.5, "conductivity_by_axis_within_one_100_nm_grain_W_per_m_K": {"a": 3.6, "b": 3.6, "c": 3.2}, "frequency_below_which_heat_is_carried_in_100_nm_grains_cm-1": {"50%": 79, "90%": 202}, "percent_of_heat_by_the_lowest_three_branches_in_100_nm_grains": 80, "lattice_thermal_diffusivity_mm2_per_s": 1.4, "isochoric_heat_capacity_MJ_per_m3_K": 3.51, "heat_carriers": {"median_free_path_nm": 37, "median_speed_km_per_s": 3.3, "median_lifetime_ps": 8.8, "percent_of_heat_capacity_that_carries_half_the_heat": 0.44}, "frequency_below_which_heat_is_carried_cm-1": {"50%": 64, "90%": 151}, "percent_of_heat_by_frequency_cm-1": {"0 to 25": 7, "25 to 50": 32, "50 to 75": 20, "75 to 100": 22, "100 to 125": 6, "125 to 150": 3, "150 to 175": 2, "175 to 200": 1, "200 to 225": 2, "over 225": 5}, "percent_of_heat_by_branch": {"1": 22, "2": 34, "3": 31, "4": 2, "5": 1, "6": 2, "7 to 30": 8}, "modes_that_carry_the_most_heat": [{"branch": 3, "at": "q = (1/11, 0, 0)", "equivalent_wavevectors": 6, "frequency_cm-1": 46, "speed_km_per_s": 6.8, "lifetime_ps": 26, "percent_of_heat": 8.7}, {"branch": 3, "at": "q = (0, 0, 1/3)", "equivalent_wavevectors": 2, "frequency_cm-1": 48, "speed_km_per_s": 5.8, "lifetime_ps": 40, "percent_of_heat": 4.6}, {"branch": 2, "at": "q = (1/11, 0, 0)", "equivalent_wavevectors": 6, "frequency_cm-1": 24, "speed_km_per_s": 3.6, "lifetime_ps": 44, "percent_of_heat": 4.2}, {"branch": 2, "at": "q = (1/11, 0, 1/3)", "equivalent_wavevectors": 6, "frequency_cm-1": 37, "speed_km_per_s": 3.4, "lifetime_ps": 42, "percent_of_heat": 3.7}, {"branch": 1, "at": "q = (0, 1/11, 1/3)", "equivalent_wavevectors": 6, "frequency_cm-1": 36, "speed_km_per_s": 3.4, "lifetime_ps": 37, "percent_of_heat": 3.3}, {"branch": 3, "at": "q = (1/11, 0, 1/3)", "equivalent_wavevectors": 6, "frequency_cm-1": 65, "speed_km_per_s": 6.0, "lifetime_ps": 11, "percent_of_heat": 3.2}, {"branch": 1, "at": "q = (1/11, 0, 0)", "equivalent_wavevectors": 6, "frequency_cm-1": 22, "speed_km_per_s": 3.3, "lifetime_ps": 33, "percent_of_heat": 2.6}, {"branch": 3, "at": "q = (0, 1/11, 1/3)", "equivalent_wavevectors": 6, "frequency_cm-1": 63, "speed_km_per_s": 5.8, "lifetime_ps": 8.9, "percent_of_heat": 2.3}], "heat_capacity_weighted_anharmonic_linewidth_percent_of_frequency": 3.8, "cubic_forces_at_classical_thermal_displacements_percent_of_harmonic": 20, "four_phonon_percent_of_heat_carrying_phonons_scattering": 7, "tunnelling_percent_of_conductivity": 10}, "ground_state": {"method": "r²SCAN+U", "program": "dft", "energy_above_hull_meV_per_atom": 51, "magnetic_order": "antiferromagnetic"}, "notes_on_the_results": {"notes": ["The conductivity would be 7% higher without four-phonon scattering, and unchanged in the relaxation-time approximation.", "Our own correction for the longest sound waves, which phono3py's mesh samples poorly, gives 14% of the conductivity.", "The grains' walls are taken to scatter every phonon. The conductivity in grains includes 0.50 W/(m K) of tunnelling, which was calculated again with the walls' scattering added to the modes' widths. The values by axis within one grain include tunnelling.", "Tunnelling isn't calculated again for the mean values without four-phonon scattering and with one isotope of each element, but is held at 0.50 W/(m K).", "By the fitted force constants, the lowest optical mode at Γ is 138 cm⁻¹, moving the atoms mostly along c, with 77% of its kinetic energy on In (50% on In1 and 27% on In2) and 13% on Ge; and the lowest mode of the waves that double the cell, at q = (0, 1/2, 1), is 96 cm⁻¹, moving the atoms mostly along c, with 76% of its kinetic energy on In (52% on In1 and 24% on In2) and 10% on O. A mode can be low because its atoms are heavy, so these shares needn't show which atom is held most loosely.", "A separate calculation of its harmonic spectrum, by frozen waves, found no imaginary mode at its own wavevectors."]}, "run_times": {"this_property": ["Drawing of randomly displaced supercells: 2 s on 4 vCPUs (AMD EPYC).", "r²SCAN+U single point, 74 runs (spin-polarised): from 10 s (60 atoms, 2×2×2 k-mesh) to 86 s (100 atoms, 4 k-points) on 16 vCPUs, summing to 43 min.", "PBEsol+U single point (20 atoms, 49 k-points, spin-polarised): 16 s on 4 vCPUs (Intel Xeon).", "PBEsol+U single point (20 atoms, 196 k-points, spin-polarised): 19 s on 16 vCPUs (Intel Xeon).", "PBEsol+U relaxation (20 atoms, 49 k-points, spin-polarised, 5 steps): 5 s on 16 vCPUs (AMD EPYC).", "PBEsol+U single point with band energies, 2 runs (20 atoms, 196 k-points, spin-polarised): 17 s (bands at 13 k-points) and 29 s (bands at 46 k-points) on 16 vCPUs (Intel Xeon).", "PBEsol+U DFPT permittivity and Born charges with their ground state (20 atoms, 75 k-points, further k-points of its own for the field's response, spin-polarised): 2.1 min on 16 vCPUs (Intel Xeon).", "phono3py and FourPhonon, phonon Boltzmann transport with three-phonon scattering and randomly sampled four-phonon processes, after a fit of force constants to given forces (10 atoms, 1,089 three-phonon q-points): 4.4 min on 16 vCPUs (Intel Xeon).", "Together these used 14 vCPU-hours."]}}